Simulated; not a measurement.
{"formula": "Sc2MgIn5", "space_group": "Amm2", "property": "Bader charges", "method": {"name": "r²SCAN, with Bader's analysis of the density", "program": "our DFT code", "known_error": "In our tests on over 100 crystals, our DFT code's and VASP's mean charges of an element differed by 0.01 e in the median, and by about 0.3 e at most, in perchlorates, where our DFT code's match a calculation with all the electrons."}, "notes": ["Sites are numbered by element in the order of the structure's list, and are given only where an element's atoms differ by 0.05 e or more.", "A Bader charge is not an oxidation state: in a salt it's usually smaller, and in an alloy it also counts how the atoms share the space.", "Our own script averages the atoms' charges, and gives any maximum of the density on a bond between two like atoms of a non-metal or metalloid to those atoms.", "Electrons between the atoms, as in an electride, count as an atom's unless the density has a maximum there."], "structure": {"cell": {"a": 5.214, "b": 6.42, "c": 10.739}, "sites": [["Sc", "2a", 0, 0, 0], ["Sc", "2b", 0.5, 0, 0.3238], ["Mg", "2a", 0, 0, 0.5016], ["In", "2b", 0.5, 0, 0.8286], ["In", "4d", 0, 0.2473, 0.7496], ["In", "4e", 0.5, 0.2427, 0.5749]], "relaxed_in": "r²SCAN", "starting_structure": "a calculated one from the Open Quantum Materials Database"}, "values": {"mean_charges_e": {"Sc": 1.34, "Mg": 1.4, "In": -0.82}, "charges_of_unlike_sites_e": {"In1": -0.38, "In2": -0.93, "In3": -0.92}, "mean_basin_volumes_Å3": {"Sc": 13.7, "Mg": 7.9, "In": 28.9}}, "ground_state": {"method": "r²SCAN", "program": "our DFT code", "energy_above_hull_meV_per_atom": 79, "magnetic_order": "none"}, "notes_on_the_results": {"notes": ["The remaining notes are on the crystal's structure and ground state.", "The crystal lies 79 meV per atom above another structure of this formula, one built by analogy with a form of Sc₂CdIn₅, in space group Pbam."]}, "run_times": {"this_property": ["Our DFT code, r²SCAN single point with Bader charges (8 atoms, 504 k-points): 65 s on 4 vCPUs (Intel Xeon)."]}}